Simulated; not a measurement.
{"formula": "V3MoRh2", "space_group": "Cmmm", "property": "relaxed structure and formation energy", "method": {"name": "r²SCAN", "program": "dft", "known_error": "On magnetic metals in our tests, it missed measured formation enthalpies by 0.08 eV per atom and volumes by 2% on average. Its competing phases and elements may have used any of our builds. Put on one zero, their energies agreed within 0.13 meV per atom in nine of ten, but about one magnetic run in fifty ended in another state."}, "notes": ["A learned potential took the relaxation's first steps, and DFT finished it. No distortion of lower symmetry was looked for, except any that an order of spins or orbitals brings, so the crystal may be unstable against one.", "The hull is built from a list of measured and predicted phases of these elements, in the same method. Most of those were relaxed by a learned potential and then loosely by DFT, which in a few left the potential's cell as it was.", "In our tests the cohesive energies of 22 transition metals missed by 0.4 eV per atom on average, and a compound carries its elements' errors in proportion.", "The states at the Fermi level are averaged over about 0.1 eV.", "A label such as V1 counts that element's sites, in the structure's order.", "The formation energy is relative to bcc V, bcc Mo and fcc Rh.", "Our list of phases has no other structure of this formula, so none was compared.", "r²SCAN can give a metal moments that are too large, or that the real one lacks, and can choose the wrong order."], "structure": {"cell": {"a": 4.286, "b": 12.869, "c": 6.072}, "sites": [["V", "4k", 0, 0, 0.2484], ["V", "8n", 0, 0.3316, 0.2437], ["Mo", "4i", 0, 0.1645, 0], ["Rh", "2b", 0.5, 0, 0], ["Rh", "2c", 0.5, 0, 0.5], ["Rh", "4j", 0, 0.1682, 0.5]], "relaxed_in": "r²SCAN", "before_relaxation": {"source": "a calculated one from the Alexandria database", "space_group": "Cmmm", "cell": {"a": 4.328, "b": 13.158, "c": 5.947}, "sites": [["V", "4k", 0, 0, 0.2363], ["V", "8n", 0, 0.3248, 0.2547], ["Mo", "4i", 0, 0.1645, 0], ["Rh", "2b", 0.5, 0, 0], ["Rh", "2c", 0.5, 0, 0.5], ["Rh", "4j", 0, 0.1475, 0.5]]}}, "values": {"formation_energy_eV_per_atom": -0.271, "energy_above_hull_meV_per_atom": 81, "cohesive_energy_eV_per_atom": 5.36, "band_gap_eV": 0.0, "states_at_fermi_level_per_eV_per_atom": 1.14, "unenhanced_sommerfeld_coefficient_mJ_per_K2_per_mol_of_atoms": 2.68, "density_g_per_cm3": 9.02, "volume_Å3_per_atom": 13.95, "magnetic_order": "ferromagnetic", "kind_of_order_is_decided_in_this_method": true, "net_moment_μB_per_formula_unit": 2.95, "dimensions_of_bonding": 3, "is_polar": false, "nearest_neighbours_Å": {"V–Mo": 2.6, "V–Rh": 2.62}, "neighbours": {"V1": "2 Mo at 2.60 Å, 6 Rh (2 at 2.62, 2 at 2.63 and 2 at 2.65 Å) and 6 V (1 at 3.02, 4 at 3.05 and 1 at 3.06 Å)", "V2": "3 Mo (2 at 2.60 and 1 at 2.61 Å), 5 Rh (2 at 2.62, 2 at 2.65 and 1 at 2.67 Å) and 6 V at 2.96 to 3.11 Å", "Mo": "8 V (6 at 2.60 and 2 at 2.61 Å), 4 Rh (2 at 3.01 and 2 at 3.04 Å) and 2 Mo at 3.07 Å", "Rh1": "8 V at 2.62 Å, 4 Mo at 3.01 Å and 2 Rh at 3.04 Å", "Rh2": "8 V (4 at 2.63 and 4 at 2.67 Å) and 6 Rh (2 at 3.04 and 4 at 3.05 Å)", "Rh3": "8 V (2 at 2.62 and 6 at 2.65 Å), 4 Rh (2 at 3.00 and 2 at 3.05 Å) and 2 Mo at 3.04 Å"}, "lowest_mixture_of_other_formulas": [{"formula": "VRh", "space_group": "Cmmm", "share_of_atoms": 0.583, "formation_energy_eV_per_atom": -0.442, "structure_is_from": "the Materials Project"}, {"formula": "VMo2", "space_group": "I4/mmm", "share_of_atoms": 0.25, "formation_energy_eV_per_atom": -0.131, "structure_is_from": "Alexandria"}, {"formula": "V3Rh", "space_group": "Pm-3n", "share_of_atoms": 0.167, "formation_energy_eV_per_atom": -0.365, "structure_is_from": "the Materials Project"}], "energy_above_that_mixture_meV_per_atom": 81}, "run_times": {"relaxation_and_ground_state": ["The learned potential PET-OMat, first guess at the structure, which DFT may not use (12 atoms): 10 s on 4 vCPUs (AMD EPYC).", "r²SCAN single point, 8 runs (12 atoms): from 15 s (192 k-points, light settings) to 53 s (192 k-points, spin-polarised, light settings) on 4 vCPUs (Intel Xeon), summing to 4.5 min.", "r²SCAN single point, 20 runs (spin-polarised): from 11 s (24 atoms, 96 k-points, light settings) to 69 s (48 atoms, 140 k-points) on 16 vCPUs, summing to 8.8 min.", "r²SCAN relaxation, 4 runs (spin-polarised): from 20 s (12 atoms, 216 k-points, 8 steps) to 87 s (48 atoms, 60 k-points, 7 steps) on 16 vCPUs (AMD EPYC), summing to 2.6 min.", "r²SCAN single point, 9 runs (24 atoms, 96 k-points, spin-polarised, light settings): 23 s to 7.7 min each on 16 vCPUs, summing to 28 min.", "r²SCAN single point (12 atoms, 192 k-points, spin-polarised, light settings): 95 s on 4 vCPUs (Intel Xeon).", "r²SCAN single point with band energies (12 atoms, 560 k-points, bands at 238 k-points, spin-polarised): 64 s on 16 vCPUs (Intel Xeon).", "Together these used 11 vCPU-hours."]}}